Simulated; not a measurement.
{"film": "amorphous In–Ga oxide (In:Ga = 3:1)", "defect": "an oxygen vacancy", "series": "Oxygen vacancies in amorphous In–Ga oxide (In:Ga = 3:1), from site to site", "method": "Plane-wave PAW DFT in our DFT code, at the one k-point (¼, ¼, ¼) and at the film's own fixed lattice. r²SCAN found the structures, with the middle of a smooth cutoff at 330 eV in the searches and then at 540 eV. HSE06, DD-PBE0 and HISS are single points at those structures, at 510 eV. DD-PBE0 has 1/ε∞ = 0.255 of exact exchange, by the film's calculated ε∞, and HISS is a double range-separated hybrid. An even number of electrons was relaxed without spin, and then tested for a lower magnetic state in r²SCAN, but in the hybrids only at saddles with a narrow gap. \"HSE06, relaxed\" is no single point, but has each structure converged again in HSE06. At each charge DFT relaxed starting structures about the site, and for a full shell that stayed there a learned potential proposed more. The lowest form at the site was taken, which needn't be the lowest in the cell. Where hops were searched, it then settled, step by step, into any lower minimum that it reaches with its electrons kept, either over less than 0.2 eV or, if that minimum is no hop away, by a way no higher than its lowest hop. Values are for the settled form unless they say otherwise. A vacancy lies at that O site of the perfect film which is left over when all O are matched to those by the least movement, so it can move while trapped electrons stay on some of the same metals. An ionised one often settles at another site, and its main level then includes that move. Annealing, which wasn't done, would let an ionised one find lower sites and the glass close up further about it, and so raise its levels. A formation energy has the Fermi level at the conduction edge, counts O from ½O₂ and H from ½H₂ at rest, and has Kumagai and Oba's correction for a charge's images. A level (q/q′) is the Fermi level at which those charges tie. Levels are counted from the same method's conduction edge in the perfect cell, with its atoms at rest, so a negative one is in the gap and a positive one in the band. That edge is at Γ, from a 2×2×2 mesh. Electrons that spread over more than a quarter of the atoms are the band's, and give no value. Atoms' shares and charges, lengths and harmonic wavenumbers are r²SCAN's. A free energy adds the ideal gas and three modes for each atom that comes or goes, and no other change in the film's vibrations or edges. To see whether the glass itself had relaxed, each full shell's form was undone, with any missing O put back in the best of up to 25 holes. A form one hop away wasn't, and may include such a gain. It's the end of one of the lowest few hops, and others may end lower. In, Ga and Zn count as bonded to O within 2.65, 2.35 and 2.5 Å, and to H within 2.45, 2.2 and 2.25. A bond to O is broken or made if it passes that by 0.15 Å on both sides. Coordinates are in Å from the O, the vacant site, the H or the middle of two H.", "film's_making": "The film is modelled by 8 cubic, periodic and stoichiometric cells of 180 atoms, with no surface and no hydrogen of their own. A learned potential cooled each from a melt, at 10 K/ps from 1,900 to 700 K, at no pressure. r²SCAN relaxed the cells to zero pressure, though a cube keeps a shear stress of about 1 GPa, and aged them: it put a vacancy (neutral, and +2) or a proton at each O, or a hydride beside each metal atom, relaxed, undid that and relaxed again, and kept any form that was over 0.04 eV lower with no O–O or metal–metal bond. A wider search can still find lower ones. A sputtered or ALD film isn't made so, and its structure may differ.", "known_errors": "At 34 sites r²SCAN's search was repeated with twice the effort and another seed. Of their 60 forms, 49 kept their energy within 0.05 eV. Seven came out lower, by up to 0.4 eV (about 30% of r²SCAN's gap), and four higher, by up to 0.75. Forms in five compositions were relaxed again in cells eight times as large, in r²SCAN at the lower cutoff and with no new search. Some bare vacancies then gave their electrons to the band, and fell by 0.4 to 1.5 eV (30% of r²SCAN's gap or more), so the small cell can hold forms that a film wouldn't. They were all three neutral ones whose filled level lay within 0.3 eV of the conduction edge, three of 13 from there to 0.7, and seven of nine at +1 within 0.6, but none of 13 deeper forms. With electrons kept at the defect, 39 levels moved by 0.05 eV (root mean square; 4% of that gap), and 81 formation energies by 0.06, but 20 others, in which more than five atoms move over 0.5 Å, by 0.18 (15%). At the same structures, 16 r²SCAN levels differed in VASP by 0.04 eV, and 40 formation energies by 0.07 (root mean squares; 3 and 5% of the gap). From each method's conduction edge, 29 levels lay on average 0.57 eV higher in r²SCAN than in the RPA with G₀W₀'s edge, and 0.40 higher in HSE06 (19 and 14% of G₀W₀'s gap). DD-PBE0's and HISS's differed from the RPA's by 2 and 5% of it (root mean squares), though their gaps are 17% wider. Where the ionised vacancy barely stays at its site, how far it settles depends on the search. ", "lab_check": "We found no measured thermodynamic level or formation energy of this defect in an amorphous film, so those and their trends with composition are unchecked. In crystalline ZnO, each method makes the vacancy deep, with no stable +1 charge, as is observed. Its filled level's depth there was 32% (1.0 eV) less than its absorption peak's energy in HSE06, which misses our bar of 0.8 eV, and 9 to 11% less in DD-PBE0 and HISS. With no bar set, 53 neutral vacancies' filled levels in amorphous InGaZnO₄ were compared with the mean optical depths of states in two sorts of transistor, which were put down to vacancies only by comparison with DFT. On average HSE06's were 17 and 31% too shallow, DD-PBE0's 36 and 13% too deep, and HISS's within 15%. HSE06's gap of amorphous InGaZnO₄ is 21% under measured ones, and DD-PBE0's and HISS's are 8 to 9% over.", "cell": {"atoms": "In54 Ga18 O108", "side_Å": 13.35, "film's_density_g/cm³": 6.51}, "site": "cell 3, site 142 (InGa2), an O that was chosen at random, apart from its cell's others", "that_O_in_the_perfect_film": {"its_metals_(and_how_many_O_each_has)": "Ga at 1.84 Å (4 O), Ga at 1.88 Å (4 O), In at 2.18 Å (6 O)", "Bader_charge_e": -1.31, "electron's_potential_energy_over_the_mean_at_O_eV": -0.38, "atoms_within_3.5_Å_xyz": "O 0.00 0.00 0.00; Ga -0.38 0.97 1.52; Ga 1.72 0.69 -0.30; In -1.66 0.33 -1.38; O 1.35 1.29 2.02; O -0.15 1.56 -2.37; O -1.41 -0.05 2.62; O -0.79 -1.41 -2.51; O 1.65 2.49 -0.53; O -2.85 -1.04 -0.31; O 2.28 0.08 -2.10; In -2.15 -1.81 1.44; O 3.16 -0.31 0.35; Ga -0.12 -2.88 -1.51; O -0.93 2.71 1.60; O -2.83 1.80 -0.37; O -1.25 -3.23 -0.15; In 0.71 -0.21 -3.40; O 1.61 -2.92 -1.04"}, "cell's_gap_eV": {"r²SCAN": 1.28, "HSE06": 2.26, "DD-PBE0": 3.0, "HISS": 3.2, "HSE06, relaxed": 2.31}, "calculated_static_permittivity_in_the_correction": 15.0, "charges": [{"charge": "+2", "starting_structures": "27, of which 13 went to another place or bonding", "has_settled_at_another_O_site": {"its_metals_(and_how_many_O_each_has)": "Ga at 1.82 Å (4 O), In at 2.13 Å (6 O), In at 2.28 Å (6 O)", "Bader_charge_e": -1.32, "electron's_potential_energy_over_the_mean_at_O_eV": 0.06}, "from_the_chosen_site_Å": 2.75, "film's_change": {"furthest_move": "O by 2.63 Å", "move_over_0.5_Å": "6 O, 1 Ga and 2 In", "bonds_broken": "5 In–O and 2 Ga–O", "bonds_made": "6 In–O and 2 Ga–O"}, "atoms_within_3.5_Å_xyz": "O 0.85 0.89 -1.29; Ga 0.47 -0.68 -2.10; O 0.75 1.34 1.76; In 0.89 -0.74 2.16; In -0.41 2.49 0.19; Ga -2.39 -0.08 -0.91; O -1.32 -1.11 -1.98; O -2.13 1.64 -0.49; O 2.59 -0.67 1.03; O 1.56 -1.98 -1.39; In 2.55 1.40 0.46; O -2.74 -1.20 0.50; O -0.99 -0.64 3.09", "formation_energy_eV": {"r²SCAN": 2.68, "HSE06": 2.74, "DD-PBE0": 3.4, "HISS": 3.73, "HSE06, relaxed": 2.81}, "of_which_the_images'_correction_in_r²SCAN_eV": 0.41, "a_lower_form_one_hop_away": {"hop": "the vacancy moves", "barrier_in_r²SCAN_eV": 0.85, "formation_energy_eV": {"r²SCAN": 2.6, "HSE06": 2.65, "DD-PBE0": 3.32, "HISS": 3.69, "HSE06, relaxed": 2.69}}, "formation_energy_at_the_chosen_site,_before_it_settles_eV": {"r²SCAN": 3.66, "HSE06": 3.76, "DD-PBE0": 4.42, "HISS": 4.85, "HSE06, relaxed": 3.8}}, {"charge": "+1", "starting_structures": "5, of which 2 gave electrons to the conduction band", "trapped_electrons": {"of_the_highest_filled_level": "Ga with 3 O has 27% (and gains 0.48 e), In with 5 O has 9% (and gains 0.18 e)", "closest_of_those_metals": "Ga–In at 2.98 Å, against 3.24 in the perfect film"}, "film's_change": {"furthest_move": "O by 0.76 Å", "move_over_0.5_Å": "1 O", "bonds_broken": "1 In–O"}, "trapped_electrons'_Kohn–Sham_level_eV": {"r²SCAN": -0.63, "HSE06": -1.18, "DD-PBE0": -1.88, "HISS": -1.83, "HSE06, relaxed": -1.11}, "formation_energy_eV": {"r²SCAN": 4.35, "HSE06": 4.38, "DD-PBE0": 4.73, "HISS": 5.17, "HSE06, relaxed": 4.41}, "of_which_the_images'_correction_in_r²SCAN_eV": 0.1}, {"charge": "0", "starting_structures": "33, of which 9 gave electrons to the conduction band", "trapped_electrons": {"of_the_highest_filled_level": "Ga with 3 O has 20% (and gains 0.77 e), Ga with 4 O has 8% (and gains 0.25 e), In with 5 O has 8% (and gains 0.26 e)", "closest_of_those_metals": "Ga–Ga at 2.58 Å, against 2.80 in the perfect film"}, "film's_change": {"furthest_move": "O by 1.03 Å", "move_over_0.5_Å": "2 O and 1 In", "bonds_broken": "2 In–O and 1 Ga–O", "bonds_made": "3 In–O and 1 Ga–O"}, "atoms_within_3.5_Å_xyz": "Ga -0.45 0.92 1.23; Ga 1.73 0.77 -0.13; In -1.57 0.41 -1.25; O 1.29 1.22 1.91; O -0.72 -1.30 -2.42; O -1.38 -0.05 2.53; O 2.19 0.08 -1.95; O -0.21 1.67 -2.46; O 1.60 2.52 -0.57; O -2.88 -0.99 -0.30; O 3.14 -0.32 0.44; Ga -0.13 -2.82 -1.48; In -2.22 -1.79 1.46; O -0.97 2.68 1.57; O -2.88 1.82 -0.31; O -1.31 -3.19 -0.15; O 1.57 -2.94 -0.92; In 0.73 -0.07 -3.42", "trapped_electrons'_Kohn–Sham_level_eV": {"r²SCAN": -0.74, "HSE06": -1.32, "DD-PBE0": -2.01, "HISS": -1.91, "HSE06, relaxed": -1.36}, "formation_energy_eV": {"r²SCAN": 4.08, "HSE06": 3.99, "DD-PBE0": 4.02, "HISS": 4.51, "HSE06, relaxed": 3.99}, "a_lower_form_one_hop_away": {"hop": "the vacancy moves", "barrier_in_r²SCAN_eV": 1.83, "formation_energy_eV": {"r²SCAN": 3.68, "HSE06": 3.57, "DD-PBE0": 3.6, "HISS": 4.1, "HSE06, relaxed": 3.56}}}], "level_(+2/0)_from_the_conduction_edge_eV": {"r²SCAN": 0.7, "HSE06": 0.62, "DD-PBE0": 0.31, "HISS": 0.39, "HSE06, relaxed": 0.59}, "that_level_with_the_lower_forms_one_hop_away_eV": {"r²SCAN": 0.54, "HSE06": 0.46, "DD-PBE0": 0.14, "HISS": 0.2, "HSE06, relaxed": 0.44}, "stable_charge_at_the_conduction_edge,_before_any_hop": {"r²SCAN": "+2", "HSE06": "+2", "DD-PBE0": "+2", "HISS": "+2", "HSE06, relaxed": "+2"}, "those_methods_agree_on_it": true, "levels_with_every_charge_at_the_chosen_site_eV": {"(+2/0)": {"r²SCAN": 0.21, "HSE06": 0.12, "DD-PBE0": -0.2, "HISS": -0.17, "HSE06, relaxed": 0.09}, "(+2/+1)": {"r²SCAN": 0.69, "HSE06": 0.62, "DD-PBE0": 0.3, "HISS": 0.32, "HSE06, relaxed": 0.6}, "(+1/0)": {"r²SCAN": -0.27, "HSE06": -0.39, "DD-PBE0": -0.71, "HISS": -0.67, "HSE06, relaxed": -0.42}}, "correlation_energy_U_there,_the_second_electron's_level_less_the_first's_eV": {"r²SCAN": -0.96, "HSE06": -1.01, "DD-PBE0": -1.01, "HISS": -0.99, "HSE06, relaxed": -1.02}, "notes": ["At charge +2, a plain relaxation, as the O left it, took the vacancy to another site, and lower than its form at the chosen site settled, so it settled from there instead."], "note_on_the_runs": "A run of rough relaxations has up to four, with the time of all and the steps of the longest.", "run_times": ["rough r²SCAN relaxations of a search, in our DFT code, 26 runs (179 to 180 atoms): 37 to 1,045 s each on 8 vCPUs (AMD EPYC, Intel Xeon).", "relaxations with a learned potential, and not DFT, 2 runs (179 atoms): 8 s each on one shared H100.", "rough r²SCAN relaxations of a search, in our DFT code, 26 runs (179 to 180 atoms): 100 to 3,294 s each on 4 vCPUs (AMD EPYC, Intel Xeon).", "r²SCAN relaxation and single point, in our DFT code, 7 runs (179 to 180 atoms): 192 to 1,052 s each on 8 vCPUs (AMD EPYC, Intel Xeon).", "single points in HSE06, DD-PBE0, HISS, with the search for lower states, in our DFT code, 4 runs (179 atoms): 43 to 175 s each on one H100.", "HSE06 relaxation and single point, in our DFT code, 4 runs (179 atoms): 24 to 54 s each on one H100.", "the molecule O₂ in each method, in our DFT code (2 atoms): 43 s on one H200.", "r²SCAN force constants by finite differences, in our DFT code (180 atoms): 200 s on 8 vCPUs (AMD EPYC).", "single points in HSE06, DD-PBE0, HISS, with the search for lower states, in our DFT code (180 atoms): 824 s on 16 vCPUs (AMD EPYC).", "HSE06 relaxation and single point, in our DFT code (180 atoms): 433 s on 16 vCPUs (AMD EPYC).", "single points in r²SCAN, HSE06, DD-PBE0, HISS, with the search for lower states, in our DFT code (180 atoms): 4,662 s on 32 vCPUs (Intel Xeon).", "single points in HSE06, with the search for lower states, in our DFT code (180 atoms): 46 s on one H100."]}